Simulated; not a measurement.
{"fragment": "CCHC", "formula": "C3H", "face": "Rh(211)", "about": "Part of a network of reactions for the thermal atomic layer deposition of Rh on itself. The slab was cut from the crystal at rev-vdW-DF2's lattice (a = 3.811 Å), and is 8.4 Å thick, with its lowest 50% of atoms held. It has (111) terraces three atoms wide, between (100) steps. In rev-vdW-DF2's tests of this slab with Cl, CO and an adatom, a finer k-mesh than the energies' moved an energy of adsorption by up to 0.02 eV (1.3%), a wider cell (where the site was the same) by 0.006 eV (0.4%), and more held layers by 0.03 eV (1.7%), where the percentages are of those energies' mean size. The clean slab has no moment in rev-vdW-DF2, but r²SCAN+rVV10 has a magnetic state that is 2 meV an atom lower, which isn't used.", "method": "Plane-wave PAW DFT. rev-vdW-DF2 made the structures and vibrations, from starts that learned potentials proposed, and r²SCAN+rVV10, optB88-vdW and RPBE are single points on those structures. optB88-vdW is close kin to rev-vdW-DF2, so their agreement shows little, and RPBE has no dispersion, so it binds large fragments too weakly. A star marks what is adsorbed. Each fragment is alone in its cell on a clean face, where a film that grows is crowded and rough. Energies are electronic, with no zero-point energy unless they say so. The slab is Rh72, with its lowest 36 atoms held, in a cell of 1.07 nm² by 25 Å, with a dipole correction. Its k-mesh is 2×2 shifted for structures and 3×3 for energies, which are extrapolated from a Gaussian smearing of 0.2 eV. Each energy had a search for lower electronic states. rev-vdW-DF2's also tested for a magnet, and the other methods have spin only where it found one. Free molecules and solids were relaxed in rev-vdW-DF2 too, in cells and meshes of their own, and each method has one cutoff for them and the slab. Atoms count as bonded within 1.22 times the sum of their covalent radii plus 0.1 Å, and hollows of different stacking aren't told apart. Wavenumbers are with the slab held still, so by the reduced mass the stretch of a bond to one of its atoms is too low, by up to about half where that atom is much the lighter.", "search": "The learned potential PET-MAD relaxed 112 starts, which were made by docking it at random sites. It then tried 64 changes to the lowest. Another learned potential relaxed 144 more starts. DFT relaxed 4 of the proposed structures.", "known_errors": ["Against 9 binding energies of H, O and small molecules on Ru, Rh and Ir, derived from measurements, the mean absolute error was 0.33 eV (29% of the mean size) in rev-vdW-DF2, 0.49 (43%) in r²SCAN+rVV10, 0.33 (29%) in optB88-vdW and 0.29 (25%) in RPBE. In rev-vdW-DF2, all of them were too strong. RPBE's error is mostly that of NH₃ and two alkanes, which it binds too weakly or not at all. In rev-vdW-DF2, 7 differences between them of over 0.2 eV (0.61 on average) were 25% off, and 100% had the right sign. So rev-vdW-DF2 missed our pass mark (0.2 eV and 25%, with differences under 50% off and 85% right in sign). Trends between faces are barely tested. No measured case had a halogen, a precursor or a large ligand, or was on Mo or a compound.", "A random 75 early fragments were searched again, about three times as hard and from another seed. In rev-vdW-DF2 that found a state over 0.1 eV lower (3% of a mean formation energy) in 6 of them, by at most 0.8 eV. The larger ones among them had had about 50 to 65 starts on PET-MAD, where later ones have 112."], "first_starts_that_became_something_else_on_PET-MAD": {"cyclo[CCCH]*": 7, "CHC* + C*": 3, "CHCC*": 2, "CCC* + H*": 1}, "formation_energy_eV": {"reaction": "3 CH4(g) → CCHC* + 5.5 H2(g)", "rev-vdW-DF2": 3.31, "r²SCAN+rVV10": 3.59, "optB88-vdW": 3.48, "RPBE": 4.45, "range": "1.14 eV, 31% of their mean size (0.28 eV without RPBE)", "signs": "agree"}, "in_rev-vdW-DF2": {"bonded": "C to 3 Rh (×2); C to 1 Rh", "bonds_to_the_slab_Å": {"C1–Rh(s)": [1.95, 2.04, 2.15], "C2–Rh(s)": [2.33], "C4–Rh(s)": [1.99, 1.99, 2.03]}, "own_bonds_Å": {"C1–C2": 1.44, "C2–H3": 1.1, "C2–C4": 1.46}, "bader_charge_e": -0.64, "bader_charges_e": {"C1": -0.34, "C2": -0.06, "H3": 0.09, "C4": -0.33}, "work_function_eV": {"clean": 5.15, "with_it": 4.98}, "d_band_centre_of_the_bonded_atoms_when_clean_eV": -1.78, "largest_move_of_a_slab_atom_Å": 0.16, "wavenumbers_cm-1": "261 277 361 386 428 459 616 717 1047 1123 1198 3021", "poses_and_their_eV_above_it_on_the_structures_mesh": [["C to 3 Rh (×2); C to 1 Rh", 0.0], ["C to 3 Rh; C to 1 Rh; C to 4 Rh", 0.09], ["C to 2 Rh; C to 1 Rh; C to 3 Rh", 0.18], ["C to 2 Rh; C to 1 Rh; C to 3 Rh", 0.21]], "structure_Å": "C1 0.00 0.00 0.38; C2 -0.42 1.20 1.05; H3 -0.71 1.25 2.11; C4 -0.11 2.36 0.23; Rh(s) 1.27 -0.10 -1.21; Rh(s) -2.13 -0.05 0.06; Rh(s) -0.13 -1.92 0.08; Rh(s) -0.83 1.61 -1.51; Rh(s) 1.68 2.47 -0.64; Rh(s) -0.49 4.14 -0.57"}, "run_times": ["a search for a fragment's poses with the learned potential PET-MAD (76 atoms): 439 s on 16 vCPUs (Intel Xeon).", "relaxations with a learned potential, and not DFT (76 atoms): 29 s on one shared H100.", "rev-vdW-DF2 relaxation of a slab, 5 runs (72 to 76 atoms): 34 to 108 s each on 16 vCPUs (AMD EPYC).", "rev-vdW-DF2 single point on a slab, with a search for lower electronic states, 4 runs (72 to 76 atoms): 25 to 363 s each on 16 vCPUs (AMD EPYC).", "r²SCAN+rVV10 single point on a slab, with a search for lower electronic states, 2 runs (72 to 76 atoms): 122 to 284 s each on 16 vCPUs (AMD EPYC, Intel Xeon).", "optB88-vdW single point on a slab, with a search for lower electronic states, 2 runs (72 to 76 atoms): 38 to 70 s each on 16 vCPUs (AMD EPYC).", "RPBE single point on a slab, with a search for lower electronic states, 2 runs (72 to 76 atoms): 29 to 111 s each on 16 vCPUs (AMD EPYC, Intel Xeon).", "rev-vdW-DF2 force constants of an adsorbate by finite differences in the DFT code (76 atoms): 560 s on 16 vCPUs (AMD EPYC)."]}